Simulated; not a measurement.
{"formula": "Sc2ZrRh5B2", "space_group": "P4/mbm", "property": "orbital make-up of the electronic states", "method": {"name": "r²SCAN, with Löwdin's projections of the states", "program": "our DFT code", "known_error": "In our tests on 61 crystals, our DFT code and VASP agreed within 0.05 eV on a centre and 1 point on a share nine times in ten, but another choice of orbitals often changes a share by 10 to 60% of itself, and typically moves a centre by 0.1 eV, or by 0.3 for an early metal's d and 0.7 for a metal's p."}, "notes": ["Our DFT code projects the states on free atoms' orbitals, made orthogonal by Löwdin's method, and our own script averages over energy, so counts and shares are approximate.", "A shell's centre is the mean energy of the middle 80% of its filled states, over all its element's atoms, and its marks are the means around their 10% and 90% points. Its count includes its share of the bonds, so a formally empty shell has one too.", "Energies are from the Fermi level, and states are counted down to −12 eV, or −17 for Sc 3d, Zr 4d and B 2p. A shell may have gaps between its marks, so its centre is a mean and needn't be a level. Weight in a distant band can pull a mark far out, and the centre too.", "Densities of states are of both spins, and are converged to about 5%, except beside narrow peaks and in dips. Those at the Fermi level are averaged over about 0.1 eV, so beside a steep edge they take in its tail.", "The rest of the states lies in shells that aren't named, such as most elements' outer s, or in no orbital, as between the atoms. Most metals' empty p shells aren't projected on, so their neighbours' counts and shares take in part of that weight.", "The d shell of Sc is wide enough to take in part of the neighbours' states, so its weight in the filled states and at the Fermi level can be too high."], "values": {"filled_shells": {"Sc 3d": {"electrons_per_atom": 1.7, "centre_eV": -2.75, "lower_mark_eV": -5.6, "upper_mark_eV": -0.7}, "Zr 4d": {"electrons_per_atom": 2.9, "centre_eV": -3.05, "lower_mark_eV": -5.0, "upper_mark_eV": -0.9}, "Rh 4d": {"electrons_per_atom": 8.2, "centre_eV": -3.34, "lower_mark_eV": -5.5, "upper_mark_eV": -1.6}, "B 2p": {"electrons_per_atom": 2.5, "centre_eV": -4.5, "lower_mark_eV": -6.2, "upper_mark_eV": -1.2}}, "states_at_the_fermi_level_per_eV_per_atom": 0.2, "mean_states_per_eV_per_atom_in_ranges_from_the_fermi_level": {"−1.5 to 0 eV": 0.39, "−0.3 to 0 eV": 0.21, "0 to 0.3 eV": 0.24, "0 to 1.5 eV": 0.7}, "shares_at_the_fermi_level_percent": {"Rh 4d": 50, "Sc 3d": 14, "B 2p": 11, "Zr 4d": 10, "the rest": 16}, "states_at_the_fermi_level_per_eV_per_atom_of_its_element": {"Sc 3d": 0.14, "Zr 4d": 0.19, "Rh 4d": 0.2, "B 2p": 0.11}}, "structure": {"cell": {"a": 9.406, "c": 3.176}, "sites": [["Sc", "4g", 0.1735, 0.6735, 0], ["Zr", "2a", 0, 0, 0], ["Rh", "2c", 0, 0.5, 0.5], ["Rh", "8j", 0.072, 0.2233, 0.5], ["B", "4g", 0.3789, 0.8789, 0]], "relaxed_in": "r²SCAN", "starting_structure": "a calculated one from the Alexandria database"}, "ground_state": {"method": "r²SCAN", "program": "our DFT code", "energy_above_hull_meV_per_atom": 39, "magnetic_order": "none"}, "notes_on_the_results": {"notes": ["Within 1.5 eV of the Fermi level the density of states, per eV and atom and averaged over about 0.1 eV, is highest (1.22) at +1.10 eV. Within 1.5 eV of the Fermi level it is lowest (0.19) at −0.05 eV."]}, "run_times": {"this_property": ["Our DFT code, r²SCAN single point with density of states (20 atoms, 176 k-points, 1,029-point k-mesh for the density of states): 30 s on 16 vCPUs (AMD EPYC)."]}}